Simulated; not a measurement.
{"title": "H₂O replacing Br on (*Ge)₂(*GeBr)GeBr, on Ge(100)-(2×1), with one Br on each dimer atom", "sort": "exchange of an end group", "process": "chemical etching, by neutral molecules or atoms in a vacuum, with no ions, light or solvent", "equation": "(*Ge)₂(*GeBr)GeBr + H₂O(g) → (*Ge)₂(*GeBr)Ge(OH) + HBr(g)", "notation": "A star marks an atom that is bound to the rest of the solid, a dot a dangling bond, and (g) one molecule or atom in the gas.", "surface": "Ge(100)-(2×1), with one Br on each dimer atom. It was made from the H-ended face, with Br in place of each H.", "molecules": ["H₂O, water"], "series": [{"series": "A molecule breaks one of a surface atom's bonds (the proton's relay: none; the surface: Ge(100)-(2×1), with one Br on each dimer atom; the site: 1; the bond: to Br; the atom's end groups: Br; the atom's bonds to the solid: 3)", "what_changes": "the etchant", "here": "H₂O"}, {"series": "A molecule breaks one of a surface atom's bonds (the etchant: H₂O; the surface: Ge(100)-(2×1), with one Br on each dimer atom; the site: 1; the bond: to Br; the atom's end groups: Br; the atom's bonds to the solid: 3)", "what_changes": "the proton's relay", "here": "none"}, {"series": "A molecule breaks one of a surface atom's bonds (the etchant: H₂O; the proton's relay: none; the atom's end groups: Br; the atom's bonds to the solid: 3; the kind of bond: an end group's)", "what_changes": "the surface and its site", "here": "Ge(100)-(2×1), with one Br on each dimer atom; site 1; (*Ge)₂(*GeBr)GeBr; bond to Br"}, {"series": "A molecule breaks one of a surface atom's bonds (the etchant: H₂O; the proton's relay: none; the surface: Ge(100)-(2×1), with one X on each dimer atom; the site: 1; the bond: to X; the atom's end groups: X; the atom's bonds to the solid: 3)", "what_changes": "the halogen X", "here": "Br"}], "method": {"slab": "The slab was cut from the bulk crystal, with 7 atomic layers and an H-capped back. The lowest 2 layers and their H are held. For this record DFT relaxed all but the 32 held atoms of the slab's 80 (Ge₅₆H₁₆Br₈), in a periodic cell of 11.31 by 11.31 Å at 90° (1.28 nm²) that is 27.5 Å high. The cell's sides and the held atoms' places were set beforehand, with our DFT code, another plane-wave PAW code.", "dft": "Plane-wave PAW DFT in VASP 6.6.1, with a cutoff of 500 eV, a 2×2 mesh of k-points shifted from Γ by 0.5 and 0.5 of a step, Gaussian smearing of 0.01 eV and a dipole correction. Each gas is one molecule in a box, at the same cutoff. The PAW datasets are VASP's Br_GW, Ge_GW, Ge_d, H_GW and O_GW_new, whose projectors are applied in real space on slabs. Of an element's two, the one with the d shell as valence is for its atoms in the bonds that the search named, those that leave, those bound to N, O or F before the step, and a gas's. Structures were converged on r²SCAN+rVV10's own forces, to 0.045 eV/Å unless a doubt says otherwise, by our optimiser, in which a learned potential only chooses the next point. Each energy is then a single point from a fresh start, with its total moment held at a whole number. Where a closed shell on a slab had orbitals that polarise easily, or a narrow gap, a start with opposed moments was tried too, and a triplet if that won, if the gap was narrow or, in r²SCAN+rVV10, if one atom had filled and empty levels close together. A molecule with a small gap was tried at other total moments. Other methods began from r²SCAN+rVV10's moments, and on a slab kept an open shell's total. The lowest state is given, and that search can miss a lower one. The values in HSE06-D3(BJ), rev-vdW-DF2 and RPBE are such single points on r²SCAN+rVV10's structures, and not those methods' own minima or saddles. RPBE has no dispersion term, so can put a state that dispersion binds, as it does a large adsorbed molecule, far too high. Short launches in RPBE start each run, seed its spins, and print the charges of r²SCAN+rVV10's orbitals, which they then hold still. Their energies and forces, of which VASP can warn, aren't used. HSE06's exact exchange is on VASP's coarser grid (PRECFOCK = Fast), which by an estimate puts about 1% of such cases off by 0.02 to 0.05 eV, or over 10% of a small value.", "search": "Paths were searched with the potential PET-MAD (PET-MAD-S 1.6, learned from r²SCAN without spin), with D3(BJ) added. From 1 choice of reacting atoms it relaxed 112 poses with the bonds half made, tried to climb from 16 of them to saddles, and drove the bonds from 10 other starts, and found 22 paths, repeats included. 5 of the lowest paths were then tried in DFT. The record gives one that runs downhill from the gas if there is one, and otherwise the lowest, preferring those without side reactions. Each saddle has a negative curvature in DFT, and was followed down on both sides. A lower path, or another reaction altogether, may exist. Any barrier between the gas and the path's start wasn't searched for in DFT. Beside those counts, a second search from 40 new starts, with another learned potential, offered DFT two further paths. The lowest product was also sought by a second search, from new starts.", "clusters": "A value “on a cluster” is the slab's in HSE06-D3(BJ), plus the named method's less HSE06-D3(BJ)'s on H11BrGe4O, which is cut from each structure around the reacting atoms, with H on its 9 cut bonds. A gas is its own cluster. Those runs are PySCF's, all-electron and scalar-relativistic (X2C), with density fitting and no counterpoise correction. The functionals are in x2c-TZVPPall with added diffuse functions, and the VV10 and rVV10 terms are evaluated on densities that were converged without them. CCSD(T) is on restricted Hartree–Fock orbitals in x2c-TZVPPall, with a frozen core, and without the empty natural orbitals that MP2 and HSE06 hardly fill. MP2 adds those orbitals and the step to x2c-QZVPPall with diffuse functions, without extrapolating. Whatever the cluster leaves out, such as most of a molecule's binding by dispersion, stays the hybrid's. As a test of the cut, the change from r²SCAN+rVV10 to HSE06-D3(BJ) in the barrier differs by 0.01 eV between cluster and slab, or 1% of that value. In six steps of deposition, ωB97M-V's values on a cluster lay a mean 0.07 eV (6%) from its values on the whole slab in our DFT code, mostly binding more, and 0.19 eV (25%) for one adsorption.", "zero_point_terms": "They are harmonic, from the vibrations of 8 atoms at and around the reacting bonds, with all the others held. DFT's are from central differences of 0.03 Å, which soften the turning of an X–H, so that a free H₂'s or HF's reads up to about 200i cm⁻¹. "}, "known_errors": ["Where 17 saddles from the same search were set against experiments, mostly for small molecules on silicon and metals, r²SCAN+rVV10's energy from the gas was off by 0.38 eV on average (70% of their mean size), and too low in 16. Against seven measured activation energies of eliminations from silanes, halodisilanes and germanes in the gas, r²SCAN+rVV10 with zero-point terms was off by 0.18 eV on average (8%), and missed our mark on the changes between like reactions (0.28 eV off, or about 100% of their mean size). On those molecules ωB97M-V (7%) and CCSD(T) (5%) met our marks. The highest step of one atom's removal didn't predict the measured activation energies of eight whole etches of Si and SiO₂, and missed our mark. Three of those, all by halogens or their atoms, had a stage for which no path to a stable product was found, and the other five were off by 0.8 eV on average (about 80%). These checks, and any counts of repeated searches, are from calculations in our DFT code, another code. The quickest 26 of 28 steps that were searched afresh in both codes had the same sort of outcome, though in one a search found only a part of the path. Their r²SCAN+rVV10 barriers and other energies differed by a mean 0.018 eV (under 2%), and by at most 0.05 eV but for two reaction energies (0.13 and 0.28 eV), whose searches probably found different products. The other 2 weren't compared.", "In a random 44 steps with a whole barrier, a harder search from another seed moved that by a mean 0.04 eV (3%), and lowered no highest saddle by over 0.05 eV, but in two it found only a barrier 0.3 or 0.5 eV (5 or 48%) higher. Of eight with a partial or stray path, it lowered one by 1.05 eV (75% of those barriers' mean). Of 11 with no barrier, it gave a saddle in one. ", "Energies are electronic ones, extrapolated to no smearing, with no zero-point, thermal or entropy terms and no spin–orbit coupling. They hold for this slab and coverage, and the slab's size wasn't varied for this case."], "reacting_bonds": {"mechanism_searched": "The reacting Ge atom gains OH, and the Br atom from which it parts gains H.", "site_and_mechanism": "directly", "bonds_to_form": ["Ge49–O81", "Br73–H82"], "bonds_to_break": ["O81–H82", "Ge49–Br73"]}, "outcome": "One saddle was found on the path. The step's largest rise is from the path's start to the products apart.", "values": [{"quantity": "barrier", "definition": "The energy of the saddle less that of the path's start.", "eV": {"r²SCAN+rVV10": 1.15, "CCSD(T) on a cluster": 1.31, "HSE06-D3(BJ)": 1.23, "rev-vdW-DF2": 1.08, "RPBE": 1.08, "ωB97M-V on a cluster": 1.29}, "agreement": "The slab's 3 methods with dispersion span 0.15 eV, or 13% of r²SCAN+rVV10's value.", "zero_point_term_to_add_eV": {"r²SCAN+rVV10": -0.13}}, {"quantity": "saddle's energy from the gas", "definition": "The energy of the saddle less that of the reactants apart. It's negative where the saddle lies below the gas's level.", "eV": {"r²SCAN+rVV10": 0.64, "CCSD(T) on a cluster": 0.89, "HSE06-D3(BJ)": 0.8, "rev-vdW-DF2": 0.62, "RPBE": 1.25, "ωB97M-V on a cluster": 0.83}, "agreement": "The slab's 3 methods with dispersion agree on the sign, and span 0.18 eV, or 28% of r²SCAN+rVV10's value. RPBE, without dispersion, has the same sign as r²SCAN+rVV10.", "zero_point_term_to_add_eV": {"r²SCAN+rVV10": -0.06}}, {"quantity": "reverse barrier", "definition": "The energy of the saddle less that of the path's end.", "eV": {"r²SCAN+rVV10": 0.22, "CCSD(T) on a cluster": 0.39, "HSE06-D3(BJ)": 0.25, "rev-vdW-DF2": 0.19, "RPBE": 0.72, "ωB97M-V on a cluster": 0.32}, "agreement": "The slab's 3 methods with dispersion span 0.06 eV, or 27% of r²SCAN+rVV10's value.", "zero_point_term_to_add_eV": {"r²SCAN+rVV10": -0.03}}, {"quantity": "largest rise", "definition": "Each method's own largest rise from one state to a later one, between the reactants and the products, among the states that it calculated. In r²SCAN+rVV10 it's from the path's start to the products apart.", "eV": {"r²SCAN+rVV10": 1.21, "CCSD(T) on a cluster": 1.31, "HSE06-D3(BJ)": 1.3, "rev-vdW-DF2": 1.18, "RPBE": 1.25, "ωB97M-V on a cluster": 1.29}, "agreement": "The slab's 3 methods with dispersion span 0.12 eV, or 10% of r²SCAN+rVV10's value.", "zero_point_term_to_add_eV": {"r²SCAN+rVV10": -0.14}}, {"quantity": "adsorption energy", "definition": "The energy of the path's start less that of the reactants apart. It's negative where the gas binds, before it reacts. Only places near the reacting sites were searched.", "eV": {"r²SCAN+rVV10": -0.52, "CCSD(T) on a cluster": -0.42, "HSE06-D3(BJ)": -0.44, "rev-vdW-DF2": -0.46, "RPBE": 0.17, "ωB97M-V on a cluster": -0.46}, "agreement": "The slab's 3 methods with dispersion agree on the sign, and span 0.08 eV, or 15% of r²SCAN+rVV10's value. RPBE, without dispersion, has the opposite sign to r²SCAN+rVV10.", "zero_point_term_to_add_eV": {"r²SCAN+rVV10": 0.07}}, {"quantity": "reaction energy", "definition": "The energy of the products apart less that of the reactants apart. It's negative where the step releases energy. The surface after was relaxed from this path's end, and may not be in its lowest form.", "eV": {"r²SCAN+rVV10": 0.7, "CCSD(T) on a cluster": 0.76, "HSE06-D3(BJ)": 0.86, "rev-vdW-DF2": 0.72, "RPBE": 0.54, "ωB97M-V on a cluster": 0.78}, "agreement": "The slab's 3 methods with dispersion agree on the sign, and span 0.16 eV, or 23% of r²SCAN+rVV10's value. RPBE, without dispersion, has the same sign as r²SCAN+rVV10.", "zero_point_term_to_add_eV": {"r²SCAN+rVV10": -0.07}}, {"quantity": "reaction energy before anything leaves", "definition": "The energy of the path's end less that of the reactants apart.", "eV": {"r²SCAN+rVV10": 0.41, "CCSD(T) on a cluster": 0.5, "HSE06-D3(BJ)": 0.54, "rev-vdW-DF2": 0.43, "RPBE": 0.52, "ωB97M-V on a cluster": 0.5}, "agreement": "The slab's 3 methods with dispersion agree on the sign, and span 0.13 eV, or 32% of r²SCAN+rVV10's value. RPBE, without dispersion, has the same sign as r²SCAN+rVV10.", "zero_point_term_to_add_eV": {"r²SCAN+rVV10": -0.03}}, {"quantity": "desorption energy of what leaves", "definition": "The energy of the products apart less that of the path's end. It includes the surface's relaxation afterwards, and no barrier to it was searched for.", "eV": {"r²SCAN+rVV10": 0.28, "CCSD(T) on a cluster": 0.27, "HSE06-D3(BJ)": 0.32, "rev-vdW-DF2": 0.29, "RPBE": 0.02, "ωB97M-V on a cluster": 0.27}, "agreement": "The slab's 3 methods with dispersion agree on the sign, and span 0.04 eV, or 14% of r²SCAN+rVV10's value.", "zero_point_term_to_add_eV": {"r²SCAN+rVV10": -0.05}}], "rate_constants": {"about": "log₁₀ of rates in s⁻¹ over one saddle at one site, by harmonic transition-state theory. Each takes its method's energies, and r²SCAN+rVV10's quantum vibrations of the atoms that the zero-point terms cover, with those under 50 cm⁻¹ raised to that. The spread is that of the methods with dispersion. It isn't the whole error, since tunnelling, other paths, anharmonic motion and the other atoms' entropy are left out. None is given where a barrier is too low for the theory, or from a molecule that the method binds by under 3kT. They haven't been checked against measurements, and aren't rates of growth or etching.", "tables": [{"of": "From the gas over the saddle. It's for a free site and an ideal gas at 1 Torr, and holds while adsorbed molecules mostly desorb again. None is given where they would mostly fill the site.", "rates": [{"celsius": 25, "log10_per_second": {"r²SCAN+rVV10": -7.5, "CCSD(T) on a cluster": -11.8, "HSE06-D3(BJ)": -10.2, "rev-vdW-DF2": -7.2, "RPBE": -17.8, "ωB97M-V on a cluster": -10.7}, "spread_in_decades": 4.6}, {"celsius": 250, "log10_per_second": {"r²SCAN+rVV10": -3.5, "CCSD(T) on a cluster": -5.9, "HSE06-D3(BJ)": -5.0, "rev-vdW-DF2": -3.3, "RPBE": -9.4, "ωB97M-V on a cluster": -5.3}, "spread_in_decades": 2.6}, {"celsius": 600, "log10_per_second": {"r²SCAN+rVV10": -1.2, "CCSD(T) on a cluster": -2.7, "HSE06-D3(BJ)": -2.1, "rev-vdW-DF2": -1.1, "RPBE": -4.7, "ωB97M-V on a cluster": -2.3}, "spread_in_decades": 1.6}]}, {"of": "From the path's start over the saddle. The molecule can desorb instead, so this doesn't rank gases by how readily they react.", "rates": [{"celsius": 25, "log10_per_second": {"r²SCAN+rVV10": -5.1, "CCSD(T) on a cluster": -7.8, "HSE06-D3(BJ)": -6.5, "rev-vdW-DF2": -3.8, "RPBE": null, "ωB97M-V on a cluster": -7.5}, "spread_in_decades": 4.0}, {"celsius": 250, "log10_per_second": {"r²SCAN+rVV10": 2.3, "CCSD(T) on a cluster": 0.7, "HSE06-D3(BJ)": 1.5, "rev-vdW-DF2": 3.0, "RPBE": null, "ωB97M-V on a cluster": 0.9}, "spread_in_decades": 2.3}, {"celsius": 600, "log10_per_second": {"r²SCAN+rVV10": 6.1, "CCSD(T) on a cluster": 5.2, "HSE06-D3(BJ)": 5.7, "rev-vdW-DF2": 6.6, "RPBE": null, "ωB97M-V on a cluster": 5.3}, "spread_in_decades": 1.4}]}, {"of": "Backwards from the path's end over the saddle. The molecule can desorb instead, so this doesn't rank gases by how readily they react.", "rates": [{"celsius": 25, "log10_per_second": {"r²SCAN+rVV10": 8.7, "CCSD(T) on a cluster": 5.8, "HSE06-D3(BJ)": 8.1, "rev-vdW-DF2": 9.2, "RPBE": null, "ωB97M-V on a cluster": 6.9}, "spread_in_decades": 3.4}, {"celsius": 250, "log10_per_second": {"r²SCAN+rVV10": 9.9, "CCSD(T) on a cluster": 8.3, "HSE06-D3(BJ)": 9.6, "rev-vdW-DF2": 10.3, "RPBE": null, "ωB97M-V on a cluster": 9.0}, "spread_in_decades": 2.0}, {"celsius": 600, "log10_per_second": {"r²SCAN+rVV10": 10.6, "CCSD(T) on a cluster": null, "HSE06-D3(BJ)": 10.4, "rev-vdW-DF2": 10.8, "RPBE": null, "ωB97M-V on a cluster": null}}]}]}, "notes": ["A separate search over sites and conformers found no product of this equation alone that lies more than 0.05 eV below this path's."], "states": {"about": "All of these are r²SCAN+rVV10's, unless a key names another method. An atom's number is its place in the cell, and a bonded neighbour is any atom within about 1.3 times the sum of the covalent radii, which at a saddle can be a mere contact. Energies count from the surface before the step, with any arriving gas far away. An imaginary wavenumber is from DFT's curvature along a direction that the optimiser's model gave, so its size is roughly a lower limit. Stiff vibrations are the harmonic ones above 1300 cm⁻¹, of the atoms around the reacting bonds alone. A slab's gap and edges are those of the whole thin slab at its k-points, surface states and underside included, so they aren't the material's own. Those points omit Γ, so they can overstate even the slab's gap, and serve only to compare states. Where a molecule has no bound empty level, its LUMO is a state of its box. The dipole is the whole cell's, and is positive where its positive end is on top. Bader's charges are left out where their basins were doubtful, and on a slab with covalent bonds between like atoms, where their signs can mislead. Hirshfeld's are on another scale, and are usually several times smaller. ", "in_order": [{"state": "the surface before the step", "is": "a minimum", "lengths_Å": {"Ge49–Br73": 2.3}, "bonded_neighbours_Å": {"Ge49": "Br73 2.30, Ge41 2.45, Ge42 2.45, Ge52 2.52", "Br73": "Ge49 2.30"}, "hirshfeld_charges_e": {"Ge49": 0.09, "Br73": -0.09}, "gap_eV": {"r²SCAN+rVV10": 1.26, "HSE06-D3(BJ)": 1.63}, "band_edges_from_the_vacuum_eV": {"r²SCAN+rVV10": {"highest_filled": -6.04, "lowest_empty": -4.78}, "HSE06-D3(BJ)": {"highest_filled": -6.29, "lowest_empty": -4.66}}, "dipole_e_Å": -0.91}, {"state": "the arriving gas", "is": "a molecule of H₂O", "lengths_Å": {"O81–H82": 0.96}, "stiff_vibrations_per_cm": [1629, 3778, 3882], "bonded_neighbours_Å": {"O81": "H82 0.96, H83 0.96", "H82": "O81 0.96"}, "hirshfeld_charges_e": {"O81": -0.31, "H82": 0.15}, "homo_lumo_gap_eV": {"r²SCAN+rVV10": 7.19, "HSE06-D3(BJ)": 7.95}}, {"state": "the path's start", "is": "a minimum", "energy_eV": -0.52, "lengths_Å": {"Ge49–O81": 3.51, "Br73–H82": 2.92, "O81–H82": 0.97, "Ge49–Br73": 2.31}, "stiff_vibrations_per_cm": [1633, 3589, 3650], "bonded_neighbours_Å": {"Ge49": "Br73 2.31, Ge41 2.45, Ge42 2.45, Ge52 2.52", "Br73": "Ge49 2.31", "O81": "H82 0.97, H83 0.97", "H82": "O81 0.97"}, "hirshfeld_charges_e": {"Ge49": 0.09, "Br73": -0.08, "O81": -0.26, "H82": 0.1}, "gap_eV": {"r²SCAN+rVV10": 1.3, "HSE06-D3(BJ)": 1.66}, "dipole_e_Å": -0.8}, {"state": "the saddle", "is": "a saddle", "energy_eV": 0.64, "lengths_Å": {"Ge49–O81": 1.87, "Br73–H82": 1.64, "O81–H82": 1.25, "Ge49–Br73": 3.46}, "angles_deg": {"H82–O81–Ge49": 102, "Br73–Ge49–O81": 56, "O81–H82–Br73": 162, "Ge49–Br73–H82": 40}, "imaginary_wavenumber_per_cm": 200, "stiff_vibrations_per_cm": [3494], "bonded_neighbours_Å": {"Ge49": "O81 1.87, Ge41 2.44, Ge42 2.46, Ge52 2.55", "Br73": "H82 1.64", "O81": "H83 0.98, H82 1.25, Ge49 1.87", "H82": "O81 1.25, Br73 1.64"}, "hirshfeld_charges_e": {"Ge49": 0.18, "Br73": -0.22, "O81": -0.2, "H82": 0.06}, "gap_eV": {"r²SCAN+rVV10": 1.24, "HSE06-D3(BJ)": 1.61}, "dipole_e_Å": -1.03}, {"state": "the path's end", "is": "a minimum", "energy_eV": 0.41, "lengths_Å": {"Ge49–O81": 1.8, "Br73–H82": 1.44, "O81–H82": 1.9, "Ge49–Br73": 4.81}, "stiff_vibrations_per_cm": [2384, 3656], "bonded_neighbours_Å": {"Ge49": "O81 1.80, Ge41 2.45, Ge42 2.45, Ge52 2.53", "Br73": "H82 1.44", "O81": "H83 0.97, Ge49 1.80", "H82": "Br73 1.44"}, "hirshfeld_charges_e": {"Ge49": 0.18, "Br73": -0.14, "O81": -0.27, "H82": 0.04}, "gap_eV": {"r²SCAN+rVV10": 1.28, "HSE06-D3(BJ)": 1.65}, "dipole_e_Å": -1.13}, {"state": "the surface after the step", "is": "a minimum", "lengths_Å": {"Ge49–O81": 1.78}, "stiff_vibrations_per_cm": [3692], "bonded_neighbours_Å": {"Ge49": "O81 1.78, Ge41 2.45, Ge42 2.45, Ge52 2.53", "O81": "H83 0.97, Ge49 1.78"}, "hirshfeld_charges_e": {"Ge49": 0.18, "O81": -0.3}, "gap_eV": {"r²SCAN+rVV10": 1.28, "HSE06-D3(BJ)": 1.65}, "band_edges_from_the_vacuum_eV": {"r²SCAN+rVV10": {"highest_filled": -6.04, "lowest_empty": -4.75}, "HSE06-D3(BJ)": {"highest_filled": -6.3, "lowest_empty": -4.64}}, "dipole_e_Å": -0.89}, {"state": "the leaving gas", "is": "a molecule of HBr", "lengths_Å": {"Br73–H82": 1.42}, "stiff_vibrations_per_cm": [2646], "bonded_neighbours_Å": {"Br73": "H82 1.42", "H82": "Br73 1.42"}, "hirshfeld_charges_e": {"Br73": -0.09, "H82": 0.09}, "homo_lumo_gap_eV": {"r²SCAN+rVV10": 6.77, "HSE06-D3(BJ)": 7.31}}]}, "structures": {"about": "Positions in Å of the reacting groups and the atoms that hold them, with the vacuum along +z. The minima and saddles are r²SCAN+rVV10's. The slab is periodic in its plane, so two bonded atoms may be printed a cell apart.", "the path's start": "Ge41 4.30 4.20 14.08; Ge42 7.12 7.00 14.03; Ge49 6.21 5.12 15.31; Ge52 7.98 3.33 15.28; Br73 5.83 5.65 17.52; O81 2.82 5.65 16.02; H82 3.13 6.34 16.62; H83 2.50 4.95 16.62", "the saddle": "Ge41 4.29 4.15 13.93; Ge42 7.12 7.01 14.11; Ge49 6.14 5.06 15.24; Ge52 7.98 3.28 15.30; Br73 7.98 5.65 18.12; O81 5.40 5.54 16.88; H82 6.41 5.62 17.61; H83 4.74 4.89 17.20", "the path's end": "Ge41 4.31 4.18 13.98; Ge42 7.12 7.01 14.06; Ge49 6.15 5.13 15.30; Ge52 7.95 3.36 15.30; Br73 7.13 5.79 19.96; O81 5.68 5.56 16.98; H82 6.64 5.76 18.60; H83 4.96 4.98 17.29"}, "run_times": ["search for the step's paths with the learned potential PET-MAD and D3(BJ) (83 atoms): 1,874 s on 16 vCPUs (AMD EPYC).", "starts for a second search with the learned potential PET-MAD and D3(BJ) (83 atoms): 257 s on 8 vCPUs (Intel Xeon).", "searches for saddles and their ends with a learned potential, and not DFT (83 atoms): 189 s on one shared H100.", "single points on a second search's paths with the learned potential PET-MAD and D3(BJ) (83 atoms): 114 s on 4 vCPUs (AMD EPYC).", "search for the lowest product with the learned potential PET-MAD and D3(BJ) (83 atoms): 133 s on 16 vCPUs (Intel Xeon).", "first guesses at the step's saddles with the learned potential PET-MAD and D3(BJ) (83 atoms): 152 s on 16 vCPUs (Intel Xeon).", "relaxations with a learned potential, and not DFT (81 atoms): 22 s on one shared H100.", "checks of the proposed structures with the learned potential PET-MAD and D3(BJ) (83 atoms): 29 s on 8 vCPUs (Intel Xeon).", "single points of a molecule or a capped cluster in HSE06-D3(BJ), ωB97M-V, r²SCAN+rVV10, in a triple-zeta basis, in PySCF, 7 runs (2 to 17 atoms): 10 to 171 s each on 8 vCPUs (AMD EPYC, Intel Xeon).", "CCSD(T) of a molecule or a capped cluster in a triple-zeta basis, with MP2 in a quadruple-zeta one, in PySCF, 5 runs (14 to 17 atoms): 559 to 1,982 s each on 16 vCPUs (AMD EPYC, Intel Xeon).", "CCSD(T) of a molecule or a capped cluster in a triple-zeta basis, with MP2 in a quadruple-zeta one, in PySCF, 2 runs (2 to 3 atoms): 6 to 8 s each on 8 vCPUs (AMD EPYC)."]}